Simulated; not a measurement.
{"formula": "La2Pt3AgGe4", "space_group": "P-4m2", "property": "relaxed structure and formation energy", "method": {"name": "r²SCAN", "program": "our DFT code", "known_error": "On alloys and other crystals with few anions or none in our tests, it missed measured formation enthalpies by 0.05 eV per atom and volumes by 1.5% on average. Its competing phases and elements may have used any of our builds. Put on one zero, their energies agreed within 0.13 meV per atom in nine of ten, but about one magnetic run in fifty ended in another state."}, "notes": ["A learned potential took the relaxation's first steps, and DFT finished it. No distortion of lower symmetry was looked for, except any that an order of spins or orbitals brings, so the crystal may be unstable against one.", "The values with spin–orbit coupling rest on a further run, with no atom moved. All the others leave it out. In our tests on six compounds, our DFT code and VASP differed by 0.01 eV per atom on average in the coupling's effect on the formation energy.", "The hull is built from a list of measured and predicted phases of these elements, in the same method. Most of those were relaxed by a learned potential and then loosely by DFT, which in a few left the potential's cell as it was.", "In our tests the cohesive energies of 22 transition metals missed by 0.4 eV per atom on average, and a compound carries its elements' errors in proportion.", "The states at the Fermi level are averaged over about 0.1 eV.", "A label such as Pt1 counts that element's sites, in the structure's order.", "The formation energy is relative to double hcp La, fcc Pt, fcc Ag and diamond Ge.", "Our list of phases has no other structure of this formula, so none was compared."], "values": {"formation_energy_eV_per_atom": -0.913, "energy_above_hull_meV_per_atom": 14, "cohesive_energy_eV_per_atom": 5.24, "band_gap_eV": 0.0, "states_at_fermi_level_per_eV_per_atom": 0.45, "unenhanced_sommerfeld_coefficient_mJ_per_K2_per_mol_of_atoms": 1.05, "density_g_per_cm3": 10.58, "volume_Å3_per_atom": 19.79, "magnetic_order": "none", "formation_energy_with_spin_orbit_eV_per_atom": -0.902, "band_gap_with_spin_orbit_eV": 0.0, "states_at_fermi_level_with_spin_orbit_per_eV_per_atom": 0.45, "dimensions_of_bonding": 3, "is_polar": false, "nearest_neighbours_Å": {"Pt–Ge": 2.49, "Ag–Ge": 2.61, "La–Ge": 3.32}, "neighbours": {"La": "8 Ge (4 at 3.32 and 4 at 3.35 Å), 6 Pt (4 at 3.38 and 2 at 3.40 Å) and 2 Ag at 3.40 Å [1 more Ge at 3.96 Å]", "Pt1": "4 Ge at 2.61 Å, 4 Ag at 3.13 Å and 4 La at 3.40 Å", "Pt2": "5 Ge (1 at 2.49 and 4 at 2.51 Å) and 4 La at 3.38 Å", "Ag": "4 Ge at 2.61 Å, 4 Pt at 3.13 Å and 4 La at 3.40 Å", "Ge1 and Ge2": "4 Pt at 2.51 Å, 4 Ge at 3.13 Å and 4 La at 3.32 Å", "Ge3": "3 Pt (1 at 2.49 and 2 at 2.61 Å), 2 Ag at 2.61 Å and 4 La at 3.35 Å [1 more La at 3.96 Å]"}, "shortest_distances_of_other_pairs_Å": {"Pt–Pt": 3.93}, "lowest_mixture_of_other_formulas": [{"formula": "LaPt2Ge2", "space_group": "P2_1/c", "share_of_atoms": 0.5, "formation_energy_eV_per_atom": -1.045, "structure_is_from": "the Materials Project"}, {"formula": "LaPtGe2", "space_group": "Cmcm", "share_of_atoms": 0.4, "formation_energy_eV_per_atom": -1.011, "structure_is_by_analogy": true}, {"formula": "Ag", "share_of_atoms": 0.1}], "energy_above_that_mixture_meV_per_atom": 14}, "structure": {"cell": {"a": 4.424, "c": 10.113}, "sites": [["La", "2g", 0, 0.5, 0.2549], ["Pt", "1a", 0, 0, 0], ["Pt", "2g", 0, 0.5, 0.6174], ["Ag", "1b", 0.5, 0.5, 0], ["Ge", "1c", 0.5, 0.5, 0.5], ["Ge", "1d", 0, 0, 0.5], ["Ge", "2g", 0, 0.5, 0.8637]], "relaxed_in": "r²SCAN", "before_relaxation": {"source": "a calculated one from the Alexandria database", "space_group": "P-4m2", "cell": {"a": 4.44, "c": 10.217}, "sites": [["La", "2g", 0, 0.5, 0.2528], ["Pt", "1a", 0, 0, 0], ["Pt", "2g", 0, 0.5, 0.6196], ["Ag", "1b", 0.5, 0.5, 0], ["Ge", "1c", 0.5, 0.5, 0.5], ["Ge", "1d", 0, 0, 0.5], ["Ge", "2g", 0, 0.5, 0.863]]}}, "notes_on_the_results": {"notes": ["No lower state came from starting with parallel spins."]}, "run_times": {"relaxation_and_ground_state": ["The learned potential PET-MAD, first guess at the structure, which DFT may not use (10 atoms): 9 s on 4 vCPUs (Intel Xeon).", "Our DFT code, r²SCAN single point, 5 runs (10 atoms): from 10 s (75 k-points, spin-polarised) to 23 s (192 k-points, spin-polarised, light settings) on 4 vCPUs (AMD EPYC), summing to 88 s.", "Our DFT code, r²SCAN relaxation (10 atoms, 196 k-points, 4 steps): 12 s on 16 vCPUs (AMD EPYC).", "Our DFT code, r²SCAN single point with band energies (10 atoms, 256 k-points, bands at 115 k-points): 16 s on 16 vCPUs (AMD EPYC).", "Our DFT code, r²SCAN single point with density of states (10 atoms, 147 k-points, 1,176-point k-mesh for the density of states): 15 s on 16 vCPUs (AMD EPYC).", "Our DFT code, r²SCAN+SOC single point with density of states (10 atoms, 147 k-points, 1,176-point k-mesh for the density of states): 42 s on 16 vCPUs (AMD EPYC).", "Together these used 29 vCPU-minutes."]}}